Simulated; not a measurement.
{"material": "amorphous As₂₉S₇₁", "nominal_atomic_percent": {"As": 29.0, "S": 71.0}, "how_its_cells_were_made": "A learned potential (a NEP) cooled 6 melts of about 100 atoms (starting temperature 1200 K) at 0.7 K/ps, under 0.3 GPa, and another, PET-MAD, annealed them. VASP, in r²SCAN+rVV10 without spin, then relaxed each glass's atoms and volume at 0 K. The melts were cooled under a load, which was chosen to bring six trial glasses near their measured densities. So fast a quench leaves more disorder than a real glass has, and the composition may really crystallise or unmix.", "cell": "Number 5 of 6. One cell's values scatter about the glass's.", "atoms_in_the_cell": {"As": 28, "S": 69}, "structure": {"method": "A learned potential's quench, last relaxed in r²SCAN+rVV10 by our DFT code.", "cubic_cell_side_angstrom": 13.681, "positions_angstrom": {"As": [[1.69, 7.11, 6.21], [13.33, 0.62, 2.46], [4.0, 2.63, 2.36], [0.95, 1.03, 7.45], [6.92, 10.73, 9.54], [4.29, 10.99, 11.9], [5.07, 8.99, 3.8], [1.73, 10.05, 10.52], [8.66, 7.75, 10.81], [12.77, 3.52, 6.12], [5.18, 3.07, 8.61], [8.73, 8.9, 0.54], [2.95, 4.33, 11.09], [13.29, 10.55, 12.73], [12.33, 4.0, 13.28], [3.79, 0.74, 13.0], [9.8, 1.29, 12.15], [12.25, 8.26, 5.45], [13.45, 2.95, 9.5], [11.65, 4.59, 3.01], [5.34, 6.34, 12.4], [9.26, 7.29, 3.85], [0.61, 8.83, 1.81], [10.26, 11.77, 13.34], [7.55, 0.52, 9.5], [6.18, 11.37, 5.55], [9.79, 8.14, 7.69], [7.31, 4.09, 4.6]], "S": [[5.69, 5.65, 3.94], [7.9, 12.35, 8.26], [11.07, 8.63, 3.52], [7.91, 2.84, 2.75], [12.79, 11.43, 4.06], [2.8, 8.63, 3.95], [1.58, 3.07, 7.92], [2.51, 10.42, 7.16], [5.43, 9.25, 6.03], [0.85, 2.48, 3.36], [1.51, 10.06, 0.16], [2.47, 12.13, 11.09], [8.4, 1.94, 7.95], [7.49, 3.55, 8.78], [7.75, 8.17, 2.42], [8.3, 10.53, 5.17], [5.16, 8.07, 0.2], [5.83, 2.59, 5.47], [9.66, 5.53, 2.44], [0.45, 0.13, 0.31], [11.33, 3.0, 1.41], [6.14, 12.11, 11.16], [10.11, 0.16, 0.48], [0.88, 10.45, 8.37], [12.75, 7.58, 0.59], [6.66, 9.21, 13.11], [3.97, 13.06, 1.05], [3.29, 5.54, 12.96], [6.98, 7.27, 9.23], [5.21, 11.25, 3.49], [5.04, 3.51, 10.9], [4.86, 2.46, 0.33], [8.72, 11.06, 1.15], [13.61, 0.58, 9.36], [4.81, 5.94, 5.79], [3.39, 5.91, 9.49], [3.48, 12.21, 7.54], [6.81, 1.1, 2.95], [0.44, 6.24, 7.99], [9.22, 4.61, 11.56], [8.9, 10.01, 10.39], [2.46, 7.53, 2.23], [7.98, 6.77, 7.52], [7.84, 3.85, 12.91], [2.59, 13.57, 6.34], [0.75, 12.57, 3.55], [10.94, 3.31, 4.78], [1.64, 6.96, 9.5], [0.08, 6.74, 4.65], [5.3, 0.9, 8.61], [10.43, 13.07, 5.71], [1.58, 1.49, 13.02], [13.08, 1.26, 5.9], [3.89, 9.36, 10.33], [10.13, 13.52, 10.63], [3.29, 0.47, 2.66], [11.7, 3.44, 8.15], [10.97, 6.67, 6.42], [12.1, 11.05, 0.87], [2.88, 5.22, 5.67], [12.08, 11.8, 5.95], [9.28, 12.12, 4.32], [10.72, 5.52, 12.61], [10.47, 7.18, 9.64], [12.81, 8.33, 12.38], [1.86, 3.56, 1.99], [6.89, 5.41, 0.15], [11.95, 2.27, 11.91], [6.91, 0.9, 4.99]]}}, "density": {"method": "The volume that VASP's r²SCAN+rVV10 gave after the learned potential's quench.", "known_error": "It was about 4% under the measured density in 32 chalcogenide glasses and films.", "g_per_cm3": 2.8}, "thermal_conductivity": {"method": "Calculated by the harmonic theory of Allen and Feldman, in r²SCAN+rVV10 without spin, by our plane-wave PAW DFT code. That relaxed the cell's atoms again at its volume, to 0.003 eV/Å, and found its force constants by perturbation theory, at 300 eV and Γ. They were interpolated to 4×4×4 wavevectors, with the long-ranged forces of the Born charges. A mode's diffusivity sums its couplings to the others by the heat flux, and we gave that sum's delta function a Gaussian's standard deviation of 0.59 meV, which is four spacings of the lower half of the modes. The modes have Bose–Einstein statistics, and the structure is frozen at every temperature. Anharmonicity, the long free paths of sound waves, any electrons' heat and a film's interfaces are left out.", "known_error": "It usually reads low, and it failed its check on changes. For about 35 chalcogenide glasses and films at room temperature, it gave a median of about 0.75 of the measured value, and 0.6 to 1.15 for eight in ten. Most bulk selenides read about 0.7, as did Ge₂Sb₂Te₅, the best-measured film, while one laboratory's films and two Te-rich glasses mostly read high. It followed the changes among bulk Ge–Ga–Se glasses, but among like tellurides it did worse than assuming none. Other temperatures are unchecked, and many such glasses soften or crystallise below 600 K.", "cautions": ["Some of these results are doubtful; see the notes after them."], "at_300_k_w_per_m_k": 0.182, "along_x_y_and_z_at_300_k_w_per_m_k": [0.205, 0.175, 0.168], "by_temperature_w_per_m_k": {"100 K": 0.157, "150 K": 0.17, "200 K": 0.177, "250 K": 0.18, "300 K": 0.182, "400 K": 0.185, "500 K": 0.186, "600 K": 0.186}, "notes_on_the_results": {"cautions": ["In this cell, some interpolated modes away from Γ are imaginary, and are left out."]}}, "dielectric_response": {"method": "Perturbation theory in r²SCAN+rVV10 by our DFT code, on one shifted k-point, with the ions' part from the harmonic modes at Γ. One soft mode can dominate that part in a cell.", "known_error": "These weren't checked against measurements, and defect levels in a quenched cell's gap can inflate them. In 99 chalcogenide cells the electronic constant was a median 6% above that of a method in VASP, and the static one 9%.", "electronic_dielectric_constant": 5.85, "static_dielectric_constant": 23.2, "mean_born_charges_e": {"As": 1.89, "S": -0.77}}, "run_times": ["r²SCAN+rVV10 relaxation, perturbation theory with a field and Allen–Feldman sums in our DFT code (97 atoms): 542 s on 16 vCPUs (AMD EPYC)."]}